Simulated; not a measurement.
{"step": "Al(iPr-amd)(CH3)2* → Al(iPr-amd)(CH3)* + CH3*", "abbreviations": {"iPr-amd": "N,N'-diisopropylacetamidinate, C8H17N2"}, "face": "θ-CuAl₂(101)", "about": "Part of a network of reactions for the thermal atomic layer deposition of CuAl2 on itself. The slab was cut from the crystal at rev-vdW-DF2's lattice (a = 6.044, c = 4.870 Å), and is 6.3 Å thick, with its lowest 42% of atoms held and Al and Cu outermost. In rev-vdW-DF2 its surface energy is 20% above that of the lowest face that was tried, (001), at chemical potentials midway between those of the film's equilibria with its two neighbouring solids. In rev-vdW-DF2's tests of this slab with Cl, CO and an adatom, a finer k-mesh than the energies' moved an energy of adsorption by up to 0.03 eV (2.5%), a wider cell (where the site was the same) by 0.01 eV (1.1%), and more held layers by 0.11 eV (10.4%), where the percentages are of those energies' mean size. By rev-vdW-DF2's static energies this ending would take up more Al even at the film's Al-poor limit, so a lone fragment here binds to a face that would probably be partly covered. The film is taken to be this form of the crystal, though it may grow in another, or be amorphous.", "method": "Plane-wave PAW DFT in our DFT code. rev-vdW-DF2 made the structures and vibrations, from starts that learned potentials proposed, and r²SCAN+rVV10, optB88-vdW and RPBE are single points on those structures. optB88-vdW is close kin to rev-vdW-DF2, so their agreement shows little, and RPBE has no dispersion, so it binds large fragments too weakly. A star marks what is adsorbed. Each fragment is alone in its cell on a clean face, where a film that grows is crowded and rough. Energies are electronic, with no zero-point energy unless they say so. The slab is Al64Cu32, with its lowest 40 atoms held, in a cell of 1.88 nm² by 25 Å, with a dipole correction. Its k-mesh is 2×2 shifted for structures and 2×2 shifted for energies, which are extrapolated from a Gaussian smearing of 0.2 eV. Each energy had a search for lower electronic states. rev-vdW-DF2's also tested for a magnet, and the other methods have spin only where it found one. Wavenumbers are with the slab held still, so by the reduced mass the stretch of a bond to one of its atoms is too low, by up to about half where that atom is much the lighter. Reactants and products are each at their lowest found, and apart, from runs that aren't among those timed here. Free molecules and solids were relaxed in rev-vdW-DF2 too, in cells and meshes of their own, and each method has one cutoff for them and the slab. Atoms count as bonded within 1.22 times the sum of their covalent radii plus 0.1 Å, and hollows of different stacking aren't told apart.", "search": "The learned potential PET-MAD began 18 scans and 40 guesses with the bonds half made, and refined the lowest, which it also tried at 24 other places. Another learned potential climbed from 32 copies of the lowest tops. DFT tried 3 of the lowest paths, and a lower one may exist. Moves between sites and conformers are taken to be faster than the step. One calculator jumped between all these structures, which is the likely cause of any warning on its trajectory's energy.", "known_errors": ["Against 15 barriers of small molecules on Ru, Rh, Ir and NiAl, derived from measurements (three are those of functionals that match molecular beams, one of them RPBE), the mean absolute error was 0.41 eV (46% of the mean size) in rev-vdW-DF2, 0.50 (55%) in r²SCAN+rVV10, 0.35 (39%) in optB88-vdW and 0.16 (18%) in RPBE. On average rev-vdW-DF2 put the 7 from the gas 0.56 eV (77%) too low, the 5 splittings on the surface 0.29 eV (31%) too low and the 3 recombinations 0.28 eV (22%) too high. In rev-vdW-DF2, 29 differences between them of over 0.2 eV (0.87 on average) were 58% off, and 86% had the right sign. So rev-vdW-DF2 missed our pass mark (0.2 eV and 25%, with differences under 50% off and 85% right in sign). RPBE met it. Trends between faces are barely tested. No measured case had a halogen, a precursor or a large ligand, or was on Mo or a silicide.", "In all 26 whole reactions that were checked against tabulated enthalpies (of metal halides, carbonyls and RuO₄), all four methods put the way from the gaseous precursor to the film too far uphill, by a mean 1.6 to 1.9 eV a molecule (47% to 57% of the mean size). Their spread doesn't show this error, and how it's shared among the steps is unknown.", "A random 162 steps were searched again on PET-MAD alone, about three times as hard and from another seed. In rev-vdW-DF2 its top was over 0.1 eV lower (about 14% of a typical barrier) in 24, and that much higher in 11. Only 10 of the lower ones were converged saddles that lead to the products, and those were at most 0.5 eV lower.", "As a test of the program alone, VASP made r²SCAN+rVV10 single points on the same structures for 1099 steps of smaller fragments without spin. Its barriers differed from our DFT code's by a mean 0.004 eV (0.6% of their mean size), and by at most 0.03."], "outcome": "In DFT a rough band between a minimum of the reactants and one of the products showed no saddle above both, so the top is the highest minimum on it.", "top_above_the_reactants_eV": {"rev-vdW-DF2": 0.3, "r²SCAN+rVV10": 0.17, "optB88-vdW": 0.34, "RPBE": 0.14, "range": "0.20 eV, 84% of their mean size (0.17 eV without RPBE)"}, "top_above_the_free_molecule_eV": {"rev-vdW-DF2": -0.7, "r²SCAN+rVV10": -0.98, "optB88-vdW": -0.81, "RPBE": 1.14, "range": "2.12 eV, 234% of their mean size (0.28 eV without RPBE)", "signs": "differ, but only by RPBE's"}, "reaction_energy_eV": {"rev-vdW-DF2": -0.48, "r²SCAN+rVV10": -0.75, "optB88-vdW": -0.41, "RPBE": -0.67, "range": "0.34 eV, 59% of their mean size (0.34 eV without RPBE)", "signs": "agree"}, "rates": {"about": "By transition-state theory, at kT/h over the highest in free energy of the top and the two sides, with no tunnelling, diffusion or count of equivalent paths. Where two fragments meet, a constant is per site, and is to be multiplied by both coverages. The adsorbate's atoms vibrate harmonically on a rigid slab, with imaginary modes and those under 50 cm⁻¹ raised to that, which understates the entropy of what is loosely bound.", "°C": [200, 300, 400], "forward": {"rev-vdW-DF2_zero_point_change_to_the_top_eV": 0.0, "rev-vdW-DF2_prefactor_over_the_top_at_300_°C_per_s": "1.7e+13", "log10_rate_constant_per_s": {"rev-vdW-DF2": [9.9, 10.6, 11.0], "r²SCAN+rVV10": [11.3, 11.7, 12.0], "optB88-vdW": [9.5, 10.2, 10.7], "RPBE": [11.6, 11.9, 12.2], "range": [2.1, 1.7, 1.5], "range_without_RPBE": [1.8, 1.5, 1.3]}}, "backward": {"rev-vdW-DF2_zero_point_change_to_the_top_eV": 0.04, "rev-vdW-DF2_prefactor_over_the_top_at_300_°C_per_s": "2.0e+12", "log10_rate_constant_per_s": {"rev-vdW-DF2": [3.5, 5.1, 6.2], "r²SCAN+rVV10": [2.0, 3.9, 5.2], "optB88-vdW": [3.9, 5.4, 6.5], "RPBE": [3.2, 4.9, 6.0], "range": [1.9, 1.5, 1.3], "range_without_RPBE": [1.9, 1.5, 1.3]}}, "from_the_gas": {"about": "Of an ideal gas that is trapped at every collision, and then either leaves or takes this step, on 15 sites a nm².", "collisions_per_site_and_s_at_10_Pa": [5700.0, 5200.0, 4800.0], "log10_chance_per_collision": {"rev-vdW-DF2": [-0.5, -1.5, -2.1], "r²SCAN+rVV10": [0.0, 0.0, -0.3], "optB88-vdW": [-0.1, -0.6, -1.3], "RPBE": [-19.9, -17.6, -15.9], "range": [19.9, 17.6, 15.6], "range_without_RPBE": [0.5, 1.5, 1.8]}}}, "in_rev-vdW-DF2": {"apart": {"Al(iPr-amd)(CH3)2*": "Al to 1 Al and 1 Cu; C to 1 Al; N to 1 Al (×2)", "Al(iPr-amd)(CH3)*": "Al to 1 Al and 1 Cu; N to 1 Al", "CH3*": "C to 1 Al"}, "along_the_path": {"before": {"eV_against_the_top_on_the_structures_mesh": 0.0, "parting_Al1–C6_Å": 2.41, "bonded": "Al to 2 Al and 1 Cu; C to 1 Al; N to 1 Al"}, "top": {"eV_against_the_top_on_the_structures_mesh": 0.0, "parting_Al1–C6_Å": 2.41, "bonded": "Al to 2 Al and 1 Cu; C to 1 Al; N to 1 Al"}, "after": {"eV_against_the_top_on_the_structures_mesh": -0.19, "parting_Al1–C6_Å": 3.47, "bonded": "Al to 1 Al and 1 Cu; C to 1 Al; N to 1 Al"}}, "at_the_top": {"bonds_to_the_slab_Å": {"Al1–Cu(s)": [2.35], "Al1–Al(s)": [2.83, 3.13], "C6–Al(s)": [2.09], "N26–Al(s)": [1.98]}, "own_bonds_Å": {"Al1–C2": 1.97, "Al1–C6": 2.41, "C10–C14": 1.51, "Al1–N15": 1.95, "C14–N15": 1.34, "N15–C16": 1.49, "C16–C18": 1.53, "C16–C22": 1.53, "C14–N26": 1.35, "N26–C27": 1.5, "C27–C29": 1.53, "C27–C33": 1.54}, "bader_charge_e": -0.35, "bader_charges_e": {"Al1": 2.13, "C2": -0.7, "C6": -0.8, "C10": 0.02, "C14": 0.99, "N15": -1.35, "C16": 0.33, "C18": 0.02, "C22": 0.01, "N26": -1.36, "C27": 0.31, "C29": 0.02, "C33": 0.01}, "work_function_eV": {"clean": 4.58, "with_it": 3.66}, "d_band_centre_of_the_bonded_atoms_when_clean_eV": -3.3, "largest_move_of_a_slab_atom_Å": 0.29, "wavenumbers_cm-1": "39 42 54 61 68 89 97 104 116 125 133 136 153 163 180 192 203 209 231 236 245 248 265 278 292 327 359 384 394 414 421 433 510 564 565 572 576 613 652 662 707 776 812 864 902 905 917 928 929 983 1015 1027 1101 1109 1118 1121 1148 1165 1176 1205 1285 1303 1317 1336 1345 1352 1355 1358 1369 1376 1393 1397 1403 1410 1422 1427 1428 1430 1437 1443 1446 1450 1454 1462 1490 2849 2875 2887 2914 2925 2932 2935 2938 2946 2973 2988 2995 2997 3000 3000 3001 3010 3012 3020 3022 3024 3035 3104", "structure_Å": "Al1 0.00 0.00 1.87; C2 -1.59 0.32 3.00; H3 -2.47 -0.22 2.61; H4 -1.45 0.00 4.05; H5 -1.85 1.39 3.00; C6 0.89 2.23 2.07; H7 1.08 1.51 2.89; H8 0.30 3.03 2.53; H9 1.90 2.62 1.84; C10 1.22 -3.11 4.29; H11 1.77 -4.02 4.03; H12 1.81 -2.51 4.98; H13 0.31 -3.42 4.82; C14 0.83 -2.34 3.05; N15 1.29 -1.10 2.83; C16 2.57 -0.58 3.38; H17 2.85 0.21 2.66; C18 2.43 0.09 4.75; H19 3.35 0.65 4.98; H20 1.58 0.80 4.77; H21 2.27 -0.64 5.55; C22 3.73 -1.58 3.34; H23 3.73 -2.16 2.40; H24 4.68 -1.04 3.39; H25 3.72 -2.29 4.18; N26 -0.01 -2.86 2.14; C27 -1.04 -3.89 2.48; H28 -1.51 -4.12 1.50; C29 -2.14 -3.31 3.36; H30 -1.76 -2.98 4.34; H31 -2.92 -4.07 3.54; H32 -2.62 -2.45 2.87; C33 -0.53 -5.24 3.00; H34 0.41 -5.54 2.51; H35 -0.38 -5.26 4.09; H36 -1.28 -6.02 2.76; Cu(s) 0.03 -0.29 -0.46; Al(s) 0.25 -2.63 0.19; Al(s) 0.18 2.20 0.10"}}, "notes": ["Whatever has over nine atoms other than H is in a wider cell than the rest. Each energy is taken against its own cell's clean slab.", "Another path has a saddle in rev-vdW-DF2, at +0.07 eV from this top.", "In RPBE the reactant lies above the free molecule at this structure, so that method's rates here mean little.", "No barrier was sought between the gas and its adsorbed state."], "run_times": ["a search for a fragment's poses with the learned potential PET-MAD (132 atoms): 2,271 s on 16 vCPUs (Intel Xeon).", "a search for a step's saddles with the learned potential PET-MAD (132 atoms): 1,839 s on 16 vCPUs (Intel Xeon).", "rev-vdW-DF2 search for a saddle and its ends in our DFT code, with the learned potential PET-MAD choosing the steps (132 atoms): 3,392 s on 16 vCPUs (AMD EPYC).", "rev-vdW-DF2 relaxation of a slab in our DFT code (96 atoms): 142 s on 16 vCPUs (Intel Xeon).", "rev-vdW-DF2 single point on a slab in our DFT code, with a search for lower electronic states, 3 runs (96 to 132 atoms): 40 to 268 s each on 16 vCPUs (AMD EPYC, Intel Xeon).", "r²SCAN+rVV10 single point on a slab in our DFT code, with a search for lower electronic states, 2 runs (96 to 132 atoms): 136 to 192 s each on 16 vCPUs (AMD EPYC, Intel Xeon).", "optB88-vdW single point on a slab in our DFT code, with a search for lower electronic states, 2 runs (96 to 132 atoms): 31 to 64 s each on 16 vCPUs (AMD EPYC, Intel Xeon).", "RPBE single point on a slab in our DFT code, with a search for lower electronic states, 2 runs (96 to 132 atoms): 27 to 33 s each on 16 vCPUs (AMD EPYC).", "searches for saddles and their ends with a learned potential, and not DFT (132 atoms): 31 s on one shared H100.", "rev-vdW-DF2 force constants of an adsorbate by finite differences in our DFT code, 6 runs (132 atoms): 809 to 2,781 s each on 16 vCPUs (AMD EPYC, Intel Xeon)."]}